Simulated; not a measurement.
{"formula": "IrAs2", "space_group": "P2_1/c", "property": "relaxed structure and ground state", "method": {"name": "revPBE+D3", "program": "dft", "in_general": "The crystal is relaxed with density functional theory in a plane-wave PAW code, using revPBE+D3, with spin. That is revPBE, a GGA functional, with the D3(BJ) correction for dispersion forces. DFT starts from a learned potential's guess (PET-MAD or PET-OMat) where that lies near the starting structure, and from the starting structure too where the guess goes far. A few collinear magnetic orders are tried wherever a moment survives, and the relaxation keeps the starting symmetry unless such an order lowers it. All this is at 0 K, for perfectly ordered crystals, without zero-point energy, spin–orbit coupling or a Hubbard U."}, "values": {"volume_Å3_per_atom": 17.2, "density_g_per_cm3": 11.01, "formation_energy_eV_per_atom": -0.492, "band_gap_eV": 0.88, "least_direct_gap_eV": 1.06, "magnetic_order": "none"}, "structure": {"cell": {"a": 6.028, "b": 6.064, "c": 6.145, "beta": 113.27}, "sites": [["Ir", "4e", 0.2278, -0.0003, 0.2064], ["As", "4e", 0.163, 0.1293, 0.8128], ["As", "4e", 0.3449, 0.6276, 0.124]], "relaxed_in": "revPBE+D3", "starting_structure": "a measured one from the Crystallography Open Database", "before_relaxation": {"space_group": "P2_1/c", "cell": {"a": 6.055, "b": 6.072, "c": 6.159, "beta": 113.2}, "sites": [["Ir", "4e", 0.218, 0, 0.207], ["As", "4e", 0.162, 0.134, 0.818], ["As", "4e", 0.349, 0.625, 0.13]]}}, "measured": ["Measured at an unlisted temperature: a = 6.055 Å, b = 6.072 Å, c = 6.159 Å and β = 113.20° (Acta Chemica Scandinavica, 1971; COD 9009907). The relaxed volume is 0.9% smaller. In the measured cell, the relaxed fractional coordinates put every atom within 0.07 Å of its measured place."], "notes_on_the_results": {"notes": ["Relaxed IrAs₂: space group P2_1/c, 12 atoms in the primitive cell, 17.20 Å³ per atom, 11.01 g/cm³", "Neighbours: Ir has 6 As at 2.42 to 2.50 Å and 1 Ir at 2.91 Å [IrAs₆ octahedron, angles 80 to 106°]. As1 has 3 Ir (2 at 2.42 and 1 at 2.44 Å) and 1 As at 2.45 Å. As2 has 1 As at 2.45 Å and 3 Ir (1 at 2.48, 1 at 2.49 and 1 at 2.50 Å).", "Formation energy: −0.492 eV per atom, from fcc Ir (space group Fm-3m) and grey As (space group R-3m).", "Magnetism: no moments survive from a start with parallel spins.", "Band gap (revPBE+D3): 0.88 eV, indirect, from the zone-boundary point k = (0.5, 0, 0) to Γ. The least direct gap is 1.06 eV, at a point near k = (0.42, 0.48, −0.55). Here k is in the reciprocal axes of the conventional cell."]}, "run_times": {"this_calculation": ["revPBE+D3 single point, 2 runs (12 atoms): 29 s (180 k-points) and 38 s (48 k-points, spin-polarised) on 4 vCPUs (Intel Xeon).", "revPBE+D3 relaxation (12 atoms, 96 k-points, 7 steps): 12 s on 16 vCPUs (Intel Xeon).", "revPBE+D3 single point with band energies (12 atoms, 5×5×5 k-mesh, bands at 193 k-points): 14 s on 16 vCPUs (AMD EPYC).", "revPBE+D3 single point with band energies, 5 runs (12 atoms, 5×5×5 k-mesh): from 18 s (bands at 17 k-points) to 31 s (bands at 55 k-points) on 4 vCPUs (Intel Xeon), summing to 2.0 min.", "s-dftd3, D3 dispersion energies at several volumes (12 atoms): 1 s on 4 vCPUs (AMD EPYC).", "Together these used 20 vCPU-minutes."]}}